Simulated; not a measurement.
{"formula": "Ga8As7P", "space_group": "F-43m", "property": "point defect", "of": {"defect": "As on P's site"}, "method": {"name": "r²SCAN supercell at one k-point, searched from several starting structures in PBEsol, corrected for its size, and set against HSE06's band edges", "program": "VASP 6.6.1, with our DFT code for the band edges and the permittivity, and pydefect 0.10.1 for the correction", "known_error": "This sort of defect wasn't checked systematically, but donors' levels deeper than 0.1 eV were 0.4 eV from measured ones on average, and anion vacancies' 0.6 eV; formation energies were 0.5 eV off for Schottky and Frenkel pairs, nearly all in halides, and a like calculation of neutral oxygen vacancies was 0.8 eV off."}, "notes": ["Charges from +2 to −2 were calculated, in a supercell of 64 atoms whose images lie 11.3 Å apart. There, at one mean-value k-point, away from Γ, VASP relaxed eleven defect structures with PBEsol, and then, with r²SCAN, the best at each charge that the defect held. A relaxation stops, often at its first step in the second functional, once it is predicted to gain under 4 meV more in the first or 8 meV in the second, and that gain is counted. One that runs out of steps may have up to 50 meV left. The size correction (after Kumagai and Oba) uses a static permittivity of 13.2.", "An electron that might trap itself beside it wasn't sought. Only the nearest neighbours are listed, so longer bonds may be left out.", "The remaining notes are on the crystal's structure and ground state.", "The gap in r²SCAN is typically 20 to 30% too narrow, by our tests."], "values": {"host_band_gap_eV": 1.49, "stable_charges": [0], "transition_levels": [], "formation_energy_with_fermi_level_at_valence_band_top_eV": {"0": -0.09}, "formation_energy_with_fermi_level_in_mid_gap_eV": -0.09, "growth_for_these_energies": {"favours_the_defect": "most", "chemical_potentials_from_elements_at_0_K_eV": {"As": 0.0, "P": -0.14}, "in_equilibrium_with": ["solid GaAs from the Materials Project"]}}, "structure": {"cell": {"a": 11.278}, "sites": [["Ga", "16e", 0.1251, 0.1251, 0.1251], ["Ga", "16e", 0.6227, 0.6227, 0.6227], ["As", "4a", 0, 0, 0], ["As", "24g", -0.0001, 0.25, 0.25], ["P", "4b", 0.5, 0.5, 0.5]], "relaxed_in": "r²SCAN", "starting_structure": "an ordered model of a disordered alloy, made by putting other elements into a structure from the Materials Project or the Crystallography Open Database and relaxing it with the learned potential PET-OMat"}, "ground_state": {"method": "r²SCAN", "program": "our DFT code", "energy_above_hull_meV_per_atom": 3, "magnetic_order": "none"}, "notes_on_the_results": {"notes": ["Aligned by the mean electrostatic potential, HSE06's valence-band top lies 0.17 eV below r²SCAN's, and its conduction-band bottom 0.24 eV above r²SCAN's, whose gap is 1.08 eV with the supercell's settings. Unless it is said below, a deep level stays put while those edges move, so its depth changes by that edge's shift.", "The defect is neutral at every Fermi level, with no level in the gap.", "At a charge of 0, it has 4 Ga at 2.46 Å, where P had 4 Ga at 2.40 Å.", "These energies put the crystal 3 meV per atom above its competing phases of other formulas, which is within the functional's error, so it is taken as level with them, which narrows the chemical potentials' range or fixes them.", "When neutral it costs about nothing, so it mixes freely with the host."]}, "run_times": {"this_property": ["Our DFT code, r²SCAN single point (16 atoms, 3×3×3 k-mesh): 8 s on 4 vCPUs (AMD EPYC).", "Our DFT code, HSE06 single point (16 atoms, 4×4×4 k-mesh): 50 s on 16 vCPUs (AMD EPYC).", "Our DFT code, r²SCAN single point with band energies (16 atoms, 4×4×4 k-mesh, bands at 4 k-points): 12 s on 4 vCPUs (AMD EPYC).", "Our DFT code, r²SCAN DFPT Γ-point phonons, permittivity and Born charges with their ground state (16 atoms, 4×4×4 k-mesh, 7×7×7 k-mesh for the density and further k-points of its own for the field's response): 97 s on 16 vCPUs (AMD EPYC).", "pydefect, finite-size charge corrections, 10 runs: 2 to 3 s each on 4 vCPUs, summing to 27 s.", "Its runs, timed or not, include those on the perfect crystal, and any on an element, but not those behind its hull of competing phases."]}}